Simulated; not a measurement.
{"material": "amorphous SiO₂/largely crystalline HfO₂ with an oxide layer of Tl, at 10.9×10¹⁴ cations/cm²", "family": "thinner and thicker dipole layers between amorphous silica and largely crystalline hafnia", "design": {"dopant": "Tl", "codopant": null, "share": 50, "cations": 12}, "added_cations_1e14_per_cm2": {"Tl": 10.88}, "method": "Learned potentials made this structure. NEP89 quenched the two films, and PET-MAD relaxed them, and then, with every mass set to 25 u, melted the middle of the stack at 5000 K, held it at 3200 K for 4.5 ps, cooled it to 1400 K in 9 ps and then to 100 K, and relaxed it. r²SCAN at 500 eV (PAW, Γ point, dipole correction) then relaxed it for up to 12 steps, towards 0.12 eV/Å. Atoms tagged 0 stayed where the potentials put them, and those tagged 2 moved as one body. The undoped stacks' and crystalline oxides' values were calculated beforehand in the DFT code, with the same PAW files. A threshold shift is the vacuum step of a blank, which is the same stack with a layer of HfO₂, less this stack's. The blank's layer has as many cations as this one. What HSE06 adds to the blank is taken from a blank with eight. No cell was tested for whether bonds still join the silica to the hafnia.", "check_against_measurements": "At this dose the method failed its check. With La, Al and Y, mean shifts from the blank were 0.37 V off, where predicting no shift gives 0.29, though the three came out in the measured order. From the stack with no layer, which wasn't the check's zero, they were 0.20 V off. The measured values were interpolated or scaled from other doses, and the other elements and quantities are unchecked at this one. No measured shift was compared for Tl.", "limits": "There is no silicon channel, gate metal or fixed charge, and the layer was put at the interface by hand. The potentials have no explicit long-range electrostatics. PET-MAD's energies favour large dipoles more than r²SCAN's do, so it probably exaggerates differences between layers. The slab's free faces can set its gap. The melt's height is fixed by an assumed volume for each oxide, which the added thickness mostly repeats.", "note": "This is one small glass. Its step scatters from glass to glass by 0.6 to 1.2 V, depending on the layer, so only the mean of many is a prediction. A state's shares are as the DFT code divides it among the atoms, and another division would give other shares.", "zero_of_the_shifts": "The blank only adds HfO₂ to HfO₂, which should shift nothing, yet its vacuum step lies 0.41 ± 0.05 V from that of the stack with no layer, for an unknown cause. So the zero of these shifts is unsure by about that much, and those from the blank were mostly more negative than the measured ones.", "threshold_shift_of_all_cells_V": {"mean": -1.462, "standard_error": 0.076, "cells": 119, "mean_from_the_stack_with_no_layer": -1.042}, "r2SCAN": {"vacuum_step_hafnia_less_silica_eV": -0.52, "slab_gap_eV": 2.712, "highest_filled_state_shares": {"O": 0.61, "Si": 0.02, "Hf": 0.02, "Tl": 0.35}, "lowest_empty_state_shares": {"O": 0.26, "Si": 0.01, "Hf": 0.02, "Tl": 0.71}, "threshold_shift_V": -1.153, "largest_force_left_eV_per_angstrom": 0.106, "dopants": {"Tl": {"effective_coordination_number": 2.98, "oxygen_bond_angstrom": 2.549, "share_of_its_oxygens_on_Si": 0.46, "share_of_its_oxygens_on_Hf": 0.54}}, "Si_O_Si_bridges": 45, "oxygens_on_one_Si": 6, "O_O_bonds": 0}, "structure_from_the_learned_potentials": {"cell_angstrom": [10.5, 10.5, 31.0], "elements": "O O O O O Si Si O Si Si Si Si O O O O O O Si O O O Si O Si Si O Si Si O O O O O O Si O O O O Si O O O O Si Si Si O O O Si Si Si O O O O O O O Si O O O Si O O Si Si O O Hf O O O Hf Hf O O O O Hf O O Hf O O Hf O Hf O O O Hf O O O O O Hf Hf O O O O O O O Hf O O O O O O O Hf Hf Hf Hf O O O O O Hf O O Hf Hf O O Hf Hf O O Hf Hf O Hf Hf O O Tl Tl O Tl Tl Tl Tl O O Tl Tl O Tl Tl O Tl O Tl", "tags": "000111011101001011000011101100111010001100010100101011000010011110001111122112112121112111222211122221122222211211121122211122222212112112111221111111111111111111", "positions_angstrom": [[0.65, 7.372, 8.934], [7.923, 1.244, 9.162], [8.606, 9.774, 6.149], [1.122, 3.438, 10.571], [3.003, 9.76, 10.824], [8.427, 6.23, 9.98], [7.054, 9.508, 6.592], [5.398, 3.337, 12.48], [7.71, 2.837, 9.463], [4.891, 3.433, 10.962], [3.577, 5.791, 7.524], [3.59, 8.695, 11.892], [9.646, 9.429, 8.457], [1.666, 3.479, 5.597], [9.034, 7.661, 10.438], [0.365, 2.667, 7.695], [9.778, 5.304, 9.765], [3.753, 7.358, 10.957], [6.63, 6.561, 7.327], [2.725, 1.775, 7.219], [2.504, 6.864, 6.925], [7.392, 6.573, 8.772], [2.17, 2.65, 11.581], [1.475, 1.162, 11.711], [6.397, 2.576, 13.515], [6.426, 0.661, 8.9], [5.815, 0.369, 10.379], [8.434, 4.174, 11.947], [10.016, 9.482, 6.889], [9.395, 3.806, 5.824], [8.604, 3.067, 10.779], [7.672, 5.478, 11.246], [5.024, 9.305, 12.361], [0.58, 0.2, 6.706], [7.651, 9.498, 11.968], [1.262, 1.297, 7.708], [8.175, 3.65, 8.137], [7.003, 2.709, 5.898], [6.151, 3.233, 9.919], [4.292, 4.941, 10.981], [0.353, 3.848, 6.549], [1.536, 0.612, 9.137], [5.041, 6.431, 7.616], [3.597, 2.465, 10.754], [3.737, 4.37, 6.778], [1.472, 7.755, 14.211], [5.783, 1.675, 6.207], [3.136, 2.977, 6.213], [9.962, 4.705, 12.242], [4.432, 2.27, 5.48], [2.334, 3.36, 12.992], [7.929, 3.869, 6.551], [3.126, 5.95, 10.49], [1.616, 10.494, 10.603], [6.676, 9.743, 8.165], [6.801, 7.912, 6.422], [5.627, 1.62, 7.842], [6.175, 0.134, 5.766], [2.615, 8.418, 13.146], [0.434, 5.36, 7.165], [0.163, 8.031, 6.472], [10.187, 8.486, 9.652], [0.398, 9.418, 10.771], [7.81, 3.474, 13.246], [0.011, 8.459, 14.039], [0.928, 6.899, 7.378], [2.892, 5.455, 8.956], [7.207, 5.324, 6.44], [6.268, 10.285, 11.875], [0.41, 4.848, 10.869], [1.625, 5.885, 11.132], [2.045, 8.017, 15.727], [10.34, 2.712, 20.297], [1.584, 0.165, 23.507], [10.328, 8.27, 25.517], [6.853, 6.648, 21.817], [6.864, 7.658, 19.884], [3.331, 1.581, 23.99], [5.008, 6.456, 19.829], [8.963, 1.269, 19.73], [6.832, 0.212, 25.462], [3.544, 8.29, 18.184], [10.329, 6.83, 23.993], [3.375, 3.191, 17.933], [10.401, 7.856, 18.033], [8.574, 5.126, 21.312], [5.079, 7.944, 23.703], [10.377, 6.59, 21.791], [10.307, 7.892, 20.157], [3.251, 1.394, 21.852], [5.08, 9.418, 25.092], [8.591, 5.416, 23.508], [3.33, 0.212, 25.463], [8.577, 7.942, 23.706], [1.587, 10.499, 21.345], [1.669, 6.652, 19.916], [10.388, 9.365, 21.572], [6.826, 8.27, 25.52], [5.08, 2.696, 23.7], [6.832, 5.461, 25.462], [5.08, 4.167, 25.09], [1.605, 5.245, 21.367], [8.96, 3.984, 19.634], [10.333, 5.461, 25.467], [3.33, 5.463, 25.465], [3.331, 8.272, 25.518], [8.591, 0.164, 23.508], [1.582, 5.415, 23.508], [10.332, 0.21, 25.465], [1.633, 8.747, 17.52], [3.546, 4.094, 21.098], [8.58, 2.693, 23.705], [3.335, 6.563, 21.884], [8.34, 9.027, 20.175], [8.66, 6.536, 19.834], [1.58, 7.943, 23.706], [10.336, 4.069, 21.798], [3.39, 7.891, 20.198], [3.329, 6.832, 23.992], [6.828, 6.832, 23.993], [1.58, 9.417, 25.092], [3.292, 9.368, 21.567], [4.715, 1.278, 19.685], [6.764, 4.12, 21.185], [5.085, 0.169, 23.507], [10.332, 3.02, 25.514], [8.581, 9.416, 25.092], [6.828, 3.022, 25.516], [1.583, 2.693, 23.703], [1.583, 4.166, 25.092], [8.687, 0.135, 21.322], [3.332, 3.021, 25.517], [5.418, 9.062, 20.246], [5.167, 5.246, 21.444], [6.829, 1.583, 23.992], [10.368, 1.368, 21.895], [1.5, 1.376, 19.806], [8.584, 4.167, 25.092], [4.942, 0.216, 21.351], [6.83, 0.914, 21.792], [3.157, 2.586, 19.765], [10.332, 1.58, 23.99], [5.081, 5.417, 23.506], [1.408, 3.938, 19.771], [5.46, 9.927, 17.669], [0.54, 4.104, 14.481], [0.926, 10.396, 16.828], [9.556, 0.261, 13.028], [3.79, 1.976, 15.703], [9.194, 9.319, 16.19], [0.29, 1.937, 17.303], [1.516, 6.154, 13.999], [1.57, 9.134, 19.699], [8.767, 5.875, 17.426], [4.929, 6.338, 17.166], [6.799, 7.608, 17.923], [3.817, 5.314, 13.85], [1.884, 5.06, 17.566], [6.469, 1.063, 12.901], [6.976, 2.699, 18.848], [5.964, 2.666, 15.021], [8.151, 7.573, 13.325]]}, "structure_after_r2SCAN": {"cell_angstrom": [10.5, 10.5, 31.0], "elements": "O O O O O Si Si O Si Si Si Si O O O O O O Si O O O Si O Si Si O Si Si O O O O O O Si O O O O Si O O O O Si Si Si O O O Si Si Si O O O O O O O Si O O O Si O O Si Si O O Hf O O O Hf Hf O O O O Hf O O Hf O O Hf O Hf O O O Hf O O O O O Hf Hf O O O O O O O Hf O O O O O O O Hf Hf Hf Hf O O O O O Hf O O Hf Hf O O Hf Hf O O Hf Hf O Hf Hf O O Tl Tl O Tl Tl Tl Tl O O Tl Tl O Tl Tl O Tl O Tl", "tags": "000111011101001011000011101100111010001100010100101011000010011110001111122112112121112111222211122221122222211211121122211122222212112112111221111111111111111111", "positions_angstrom": [[0.65, 7.372, 8.934], [7.923, 1.244, 9.162], [8.606, 9.774, 6.149], [1.13, 3.45, 10.538], [3.073, 9.818, 10.773], [8.438, 6.25, 9.979], [7.054, 9.508, 6.592], [5.407, 3.357, 12.507], [7.716, 2.838, 9.467], [4.908, 3.457, 10.986], [3.577, 5.791, 7.524], [3.665, 8.732, 11.815], [9.646, 9.429, 8.457], [1.666, 3.479, 5.597], [9.045, 7.683, 10.434], [0.365, 2.667, 7.695], [9.792, 5.328, 9.756], [3.778, 7.397, 10.87], [6.63, 6.561, 7.327], [2.725, 1.775, 7.219], [2.504, 6.864, 6.925], [7.392, 6.573, 8.772], [2.173, 2.684, 11.576], [1.504, 1.18, 11.71], [6.452, 2.587, 13.496], [6.426, 0.661, 8.9], [5.842, 0.368, 10.379], [8.464, 4.197, 11.92], [10.016, 9.482, 6.889], [9.395, 3.806, 5.824], [8.633, 3.084, 10.759], [7.688, 5.494, 11.237], [5.107, 9.29, 12.312], [0.58, 0.2, 6.706], [7.745, 9.546, 11.973], [1.262, 1.297, 7.708], [8.175, 3.65, 8.137], [7.003, 2.709, 5.898], [6.164, 3.238, 9.938], [4.328, 4.975, 10.976], [0.353, 3.848, 6.549], [1.536, 0.612, 9.137], [5.041, 6.431, 7.616], [3.61, 2.503, 10.765], [3.737, 4.37, 6.778], [1.563, 7.913, 14.187], [5.783, 1.675, 6.207], [3.136, 2.977, 6.213], [9.987, 4.732, 12.217], [4.432, 2.27, 5.48], [2.303, 3.44, 12.962], [7.929, 3.869, 6.551], [3.152, 5.97, 10.48], [1.655, 10.51, 10.606], [6.676, 9.743, 8.165], [6.801, 7.912, 6.422], [5.627, 1.62, 7.842], [6.175, 0.134, 5.766], [2.675, 8.474, 13.049], [0.434, 5.36, 7.165], [0.163, 8.031, 6.472], [10.207, 8.501, 9.658], [0.458, 9.408, 10.768], [7.845, 3.492, 13.212], [0.129, 8.667, 14.043], [0.928, 6.899, 7.378], [2.892, 5.455, 8.956], [7.207, 5.324, 6.44], [6.345, 10.293, 11.863], [0.433, 4.867, 10.851], [1.655, 5.896, 11.128], [2.263, 8.209, 15.636], [10.847, 3.236, 20.151], [2.095, 0.684, 23.351], [10.839, 8.79, 25.362], [7.346, 7.17, 21.664], [7.362, 8.176, 19.709], [3.842, 2.101, 23.835], [5.525, 6.975, 19.646], [9.484, 1.772, 19.568], [7.344, 0.731, 25.306], [4.012, 8.789, 17.988], [10.84, 7.349, 23.838], [3.89, 3.661, 17.828], [10.784, 8.368, 17.944], [9.064, 5.631, 21.176], [5.591, 8.464, 23.548], [10.903, 7.11, 21.642], [10.774, 8.418, 20.055], [3.764, 1.91, 21.686], [5.592, 9.937, 24.936], [9.103, 5.936, 23.352], [3.842, 0.732, 25.308], [9.088, 8.462, 23.55], [2.088, 11.0, 21.196], [2.186, 7.135, 19.716], [10.881, 9.891, 21.449], [7.338, 8.79, 25.364], [5.591, 3.215, 23.544], [7.343, 5.98, 25.307], [5.592, 4.687, 24.935], [2.118, 5.77, 21.211], [9.469, 4.508, 19.486], [10.844, 5.981, 25.312], [3.842, 5.982, 25.309], [3.842, 8.792, 25.362], [9.103, 0.684, 23.352], [2.094, 5.934, 23.352], [10.844, 0.73, 25.309], [2.064, 9.134, 17.376], [4.063, 4.626, 20.959], [9.092, 3.213, 23.549], [3.841, 7.1, 21.714], [8.832, 9.542, 20.05], [9.146, 7.043, 19.713], [2.091, 8.462, 23.551], [10.838, 4.589, 21.655], [3.892, 8.407, 20.026], [3.84, 7.352, 23.837], [7.339, 7.351, 23.838], [2.092, 9.937, 24.937], [3.798, 9.885, 21.396], [5.228, 1.775, 19.53], [7.26, 4.638, 21.026], [5.596, 0.688, 23.351], [10.844, 3.54, 25.359], [9.092, 9.936, 24.937], [7.34, 3.541, 25.361], [2.095, 3.212, 23.548], [2.094, 4.686, 24.936], [9.19, 0.662, 21.177], [3.844, 3.54, 25.361], [5.919, 9.58, 20.076], [5.679, 5.783, 21.29], [7.341, 2.103, 23.836], [10.873, 1.892, 21.739], [2.016, 1.872, 19.654], [9.095, 4.686, 24.936], [5.458, 0.721, 21.201], [7.339, 1.436, 21.633], [3.674, 3.086, 19.674], [10.843, 2.099, 23.835], [5.593, 5.937, 23.35], [1.926, 4.434, 19.642], [5.852, 10.543, 17.53], [0.519, 4.263, 14.489], [1.454, 10.782, 16.667], [9.64, 0.376, 13.106], [3.9, 2.347, 15.708], [9.369, 9.732, 16.484], [0.774, 2.267, 17.257], [1.512, 6.307, 14.009], [2.047, 9.613, 19.566], [9.36, 6.227, 17.389], [5.47, 6.902, 16.99], [7.368, 8.145, 17.751], [3.796, 5.403, 13.862], [2.364, 5.471, 17.421], [6.506, 1.086, 12.866], [7.481, 3.193, 18.683], [6.107, 2.648, 15.023], [8.409, 7.661, 13.38]]}, "run_times": ["melt and quench of 2 cells with the learned potential PET-MAD, 64 runs (162 atoms): 2,665 to 5,609 s each on 4 vCPUs (AMD EPYC, Intel Xeon).", "r²SCAN relaxation, 119 runs (162 atoms): 107 to 829 s each on 16 vCPUs (AMD EPYC, Intel Xeon).", "HSE06 single point, 4 runs (162 atoms): 426 to 900 s each on 16 vCPUs (AMD EPYC, Intel Xeon)."]}